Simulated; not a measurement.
{"series": "Sc in silicides, on a metal's site", "what_changes": "the host", "about": "These values are gathered from the members' own records, and the series may have further members that aren't given here. A pair of members is compared in the methods that have both. The methods disagree on it if two put it in opposite orders, each by more than any stated margin, and it's otherwise too close to tell if one is within that margin. Signs are counted likewise. A percentage is null where the mean size is within the margin. Agreement between methods doesn't show that they're right.", "quantities": [{"quantity": "the solution energy from the guest's element, with the replaced atom going to its own pure element, in eV", "methods_and_checks": [{"for": ["C49 TiSi₂ (Ti site)", "TiSi (Ti site)", "TiSi₂ (Ti site)", "CoSi₂ (Co site)", "NiSi (Ni site)", "NiSi₂ (Ni site)", "Ni₂Si (Ni site)", "Ni₃Si (Ni site)", "ZrSi₂ (Zr site)", "NbSi₂ (Nb site)", "MoSi₂ (Mo site)", "Mo₃Si (Mo site)", "CsCl-type RuSi (Ru site)", "RhSi (Rh site)", "Pd₂Si (Pd site)", "TaSi₂ (Ta site)", "WSi₂ (W site)"], "about": "Calculated in the DFT code at 0 K, at r²SCAN's structures, which began from a learned potential's search. The other methods are single points. These solution energies haven't been checked against measurements."}, {"for": ["VSi₂ (V site)", "CoSi (Co site)"], "about": "The other methods are single points. These solution energies haven't been checked against measurements."}], "members": [{"member": "C49 TiSi₂ (Ti site)", "r²SCAN": 0.21, "PBEsol": 0.21, "RPBE": 0.19, "optB86b-vdW": 0.09}, {"member": "TiSi (Ti site)", "r²SCAN": 0.21, "PBEsol": 0.2, "RPBE": 0.19, "optB86b-vdW": 0.13}, {"member": "TiSi₂ (Ti site)", "r²SCAN": 0.89, "PBEsol": 0.83, "RPBE": 0.8, "optB86b-vdW": 0.71}, {"member": "VSi₂ (V site)"}, {"member": "CoSi (Co site)"}, {"member": "CoSi₂ (Co site)", "r²SCAN": 2.97, "PBEsol": 3.21, "RPBE": 2.91, "optB86b-vdW": 2.97}, {"member": "NiSi (Ni site)", "r²SCAN": 2.16, "PBEsol": 2.16, "RPBE": 1.9, "optB86b-vdW": 1.88}, {"member": "NiSi₂ (Ni site)", "r²SCAN": 3.36, "PBEsol": 3.25, "RPBE": 2.89, "optB86b-vdW": 2.79}, {"member": "Ni₂Si (Ni site)", "r²SCAN": 0.5, "PBEsol": 0.6, "RPBE": 0.37, "optB86b-vdW": 0.33}, {"member": "Ni₃Si (Ni site)", "r²SCAN": 0.5, "PBEsol": 0.49, "RPBE": 0.34, "optB86b-vdW": 0.24}, {"member": "ZrSi₂ (Zr site)", "r²SCAN": 0.13, "PBEsol": 0.16, "RPBE": 0.18, "optB86b-vdW": 0.09}, {"member": "NbSi₂ (Nb site)", "r²SCAN": 0.57, "PBEsol": 0.44, "RPBE": 0.53, "optB86b-vdW": 0.32}, {"member": "MoSi₂ (Mo site)", "note": "Its own record lists a doubt.", "r²SCAN": 1.92, "PBEsol": 1.59, "RPBE": 1.66, "optB86b-vdW": 1.44}, {"member": "Mo₃Si (Mo site)", "r²SCAN": -0.05, "PBEsol": -0.07, "RPBE": 0.07, "optB86b-vdW": -0.16}, {"member": "CsCl-type RuSi (Ru site)", "note": "Its own record lists a doubt.", "r²SCAN": 2.17, "PBEsol": 1.87, "RPBE": 1.82, "optB86b-vdW": 1.64}, {"member": "RhSi (Rh site)", "r²SCAN": 1.28, "PBEsol": 1.25, "RPBE": 1.19, "optB86b-vdW": 1.03}, {"member": "Pd₂Si (Pd site)", "PBEsol": -0.77, "RPBE": -0.79}, {"member": "TaSi₂ (Ta site)", "r²SCAN": 0.24, "PBEsol": 0.09, "RPBE": 0.16, "optB86b-vdW": -0.03}, {"member": "WSi₂ (W site)", "note": "Its own record lists a doubt.", "r²SCAN": 1.1, "PBEsol": 0.78, "optB86b-vdW": 0.64}]}, {"quantity": "the migration barrier of the guest and a vacancy as a pair, along the easiest direction, in eV"}, {"quantity": "the activation energy at a fixed concentration of vacancies, in eV"}, {"quantity": "the binding energy of the lowest pair of the guest and a vacancy, positive where they attract, in eV"}]}